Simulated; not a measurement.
{"formula": "Dy2AlGe2", "space_group": "P4/mbm", "property": "barrier to an atom's migration", "of": {"atom": "Dy", "mechanism": "interstitial", "path": "the easiest"}, "method": {"name": "a search for hops in the learned potential PET-OMat, which gave no path to be calculated in r²SCAN", "program": "UPET 0.3.1 and ASE 3.30", "known_error": "For self-interstitials in our tests, plain r²SCAN was within 0.06 eV of the measured barrier in four pure metals, and 0.8 eV above it in platinum."}, "notes": ["The search ran in the learned potential PET-OMat, in a supercell of 60 atoms that repeats every 9.8 Å, with the crystal's lattice held. The interstitial and its saddles were then relaxed again in a cell of 240 atoms (19.0 Å), whose energies are given.", "Within one search, any second potential only recalculates the energies, with no atom moved, and its figures aren't given here.", "The remaining notes are on the crystal's structure and ground state.", "Dy is calculated as trivalent, with its 4f electrons held in the core, so their moment and levels are left out. Its PAW file is pslibrary's, regenerated with an added f projector that was set by agreement with VASP."], "structure": {"cell": {"a": 6.943, "c": 4.319}, "sites": [["Dy", "4g", 0.1768, 0.6768, 0], ["Al", "2b", 0, 0, 0.5], ["Ge", "4h", 0.371, 0.871, 0.5]], "relaxed_in": "r²SCAN", "starting_structure": "a measured one from the Crystallography Open Database"}, "values": {"barrier_eV": null}, "ground_state": {"method": "r²SCAN", "program": "our DFT code", "energy_above_hull_meV_per_atom": 18, "magnetic_order_without_4f_moments": "none"}, "notes_on_the_results": {"notes": ["No barrier is given, since in the learned potential PET-OMat the extra Dy takes a site of Al and pushes that atom out, which would then move on in its place.", "The interstitial is at (0.00, 0.00, 0.50), with 4 Ge at 2.82 Å and 1 Al at 2.92 Å (2 atoms of Al have moved up to 2.9 Å).", "Energies are counted from the interstitial's lowest form. The lowest hops are one in which 2 atoms move together, by 3.33 and 3.33 Å, with its saddle at 2.39 eV; one of 4.32 Å along c, at 3.29 eV in the smaller cell; one in which 2 atoms move, but not in step, by 3.36 and 3.33 Å, at 3.54 eV in the smaller cell; one in which 2 atoms move together, by 5.30 and 3.33 Å, at 6.24 eV. A saddle that is given only for the smaller cell couldn't be followed into the larger. Of 7 candidate hops, 5 were followed to a saddle, and 1 of those proved to be several hops in a row.", "As the potential relaxes them, without DFT, the hops that it followed to a saddle cross the crystal in all three directions at 2.39 eV, which fails a check and may be far off. That figure doesn't count as a value. Every barrier, place, length and energy here, but the perfect crystal's, comes from structures that the learned potential relaxed and DFT didn't."]}, "run_times": {"this_property": ["The learned potential PET-OMat, relaxations and nudged elastic bands for an interstitial's hops, then single points of the smaller cell in MACE-MPA-0 (61 atoms, at least 5 paths, minima and saddles relaxed again with 241 atoms): 34 min on 16 vCPUs (Intel Xeon)."]}}